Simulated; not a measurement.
{"formula": "BaSe3", "space_group": "P-42_1m", "property": "effective masses", "method": {"name": "r²SCAN+rVV10 without spin–orbit coupling or phonons, as the bare bands' conductivity masses, averaged over each edge's carriers at 300 K", "program": "The DFT code and BoltzTraP2 26.3.1", "known_error": "In our tests against HSE06 with spin–orbit coupling, r²SCAN's mean masses were 8% off for the electrons of 12 semiconductors and 13% off for the holes of nine, which were mostly too light."}, "notes": ["A carrier's mass is the harmonic mean over directions.", "The distance to the next band is the least at one k-point, among the states within 0.1 eV of the edge.", "Spin–orbit coupling splits a degenerate valence top, and can make the holes' density-of-states mass lighter.", "Coordinates of k are in the reciprocal axes of the conventional cell.", "The remaining notes are on the crystal's structure and ground state.", "The gap in r²SCAN+rVV10 is typically 20 to 30% too narrow, by our tests."], "caution": "The crystal's structure or ground state is in some doubt; see the notes after the results.", "values": {"electron_mass_mₑ": 0.57, "electron_masses_by_direction_mₑ": {"in the ab plane": 0.48, "along c": 0.9}, "electron_density_of_states_mass_mₑ": 0.85, "effective_density_of_conduction_states_at_300_K_per_cm3": 2e+19, "conduction_bottom_at": "near k = (0, 0, 0.14)", "distance_to_the_next_conduction_band_eV": 0.11, "hole_mass_mₑ": 2.0, "hole_masses_by_direction_mₑ": {"in the ab plane": 1.9, "along c": 2.4}, "hole_density_of_states_mass_mₑ": 3.2, "effective_density_of_valence_states_at_300_K_per_cm3": 1.5e+20, "valence_top_at": "Γ", "distance_to_the_next_valence_band_eV": 0.0}, "structure": {"cell": {"a": 7.298, "c": 4.231}, "sites": [["Ba", "2a", 0, 0, 0], ["Se", "2c", 0, 0.5, 0.171], ["Se", "4e", 0.1916, 0.6916, 0.485]], "relaxed_in": "r²SCAN+rVV10", "starting_structure": "a measured one from the Crystallography Open Database"}, "ground_state": {"method": "r²SCAN+rVV10", "program": "dft", "energy_above_hull_meV_per_atom": 0, "magnetic_order": "none"}, "notes_on_the_results": {"notes": ["Two bands meet at the valence top.", "The remaining notes are on the crystal's structure and ground state.", "Learned potentials relaxed some other structures of this formula and put them higher, and DFT didn't calculate them, so one may still be lower."]}, "run_times": {"this_property": ["r²SCAN+rVV10 single point with band energies, 2 runs (8 atoms, 48 k-points): 11 s (bands at 36 k-points) and 13 s (bands at 58 k-points) on 4 vCPUs (AMD EPYC).", "r²SCAN+rVV10 single point with band energies, 4 runs (8 atoms, 48 k-points): from 9 s (bands at 157 k-points) to 53 s (bands at 320 k-points) on 16 vCPUs, summing to 2.4 min.", "BoltzTraP2, band interpolation and Boltzmann transport (8 atoms, 5 bands, 468 irreducible k-points): 14 s on 4 vCPUs (AMD EPYC).", "Together these used 41 vCPU-minutes."]}}